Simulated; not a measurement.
{"formula": "NaNb2PS10", "space_group": "C2/c", "property": "effective masses", "method": {"name": "r²SCAN+rVV10 without spin–orbit coupling or phonons, as the bare bands' conductivity masses, averaged over each edge's carriers at 300 K", "program": "The DFT code and BoltzTraP2 26.3.1"}, "notes": ["The layers lie in the bc plane.", "A carrier's mass is the harmonic mean over directions.", "The distance to the next band is the least at one k-point, among the states within 0.1 eV of the edge.", "A density-of-states mass gives the effective density of states at 300 K, and can lie under the conductivity mass where a band isn't parabolic.", "Coordinates of k are in the reciprocal axes of the conventional cell.", "The remaining notes are on the crystal's structure and ground state.", "The gap in r²SCAN+rVV10 is typically 20 to 30% too narrow, by our tests."], "caution": "Some of these results are doubtful; see the notes after them.", "values": {"electron_mass_mₑ": 11, "electron_masses_by_direction_mₑ": {"along b": 5.4, "along c": 20, "along a": 28}, "electron_mass_within_layers_mₑ": 8.5, "electron_density_of_states_mass_mₑ": 9.4, "effective_density_of_conduction_states_at_300_K_per_cm3": 7.3e+20, "conduction_bottom_at": "near k = (0.2, 0.51, 0.06)", "distance_to_the_next_conduction_band_eV": 0.0, "hole_mass_mₑ": 7.2, "hole_masses_by_direction_mₑ": {"along c": 3.4, "along b": 12, "normal to the bc plane": 21}, "hole_mass_within_layers_mₑ": 5.4, "hole_density_of_states_mass_mₑ": 9.1, "effective_density_of_valence_states_at_300_K_per_cm3": 6.9e+20, "valence_top_at": "near k = (0.2, 0.51, 0.06)", "distance_to_the_next_valence_band_eV": 0.0}, "structure": {"cell": {"a": 24.829, "b": 7.773, "c": 12.921, "beta": 91.41}, "sites": [["Na", "8f", 0.0576, 0.0038, 0.115], ["Nb", "8f", 0.1413, 0.4332, 0.2218], ["Nb", "8f", 0.1418, 0.44, 0.5132], ["P", "8f", 0.1037, 0.1039, 0.3697], ["S", "8f", 0.0512, 0.0904, 0.8717], ["S", "8f", 0.0678, 0.3858, 0.6473], ["S", "8f", 0.0685, 0.3778, 0.0784], ["S", "8f", 0.0702, 0.3488, 0.3648], ["S", "8f", 0.1489, 0.1017, 0.2393], ["S", "8f", 0.1508, 0.1093, 0.5018], ["S", "8f", 0.1579, 0.3474, 0.8666], ["S", "8f", 0.2112, 0.451, 0.3708], ["S", "8f", 0.2126, 0.3688, 0.097], ["S", "8f", 0.2132, 0.3834, 0.6445]], "relaxed_in": "r²SCAN+rVV10", "starting_structure": "a calculated one from the Materials Project"}, "ground_state": {"method": "r²SCAN+rVV10", "program": "dft", "energy_above_hull_meV_per_atom": 0, "magnetic_order": "none"}, "notes_on_the_results": {"on_the_method": {"known_error": "We have no test on bands as narrow as its electrons' and holes', whose masses depend strongly on the functional, and whose real carriers often hop as small polarons."}}, "run_times": {"this_property": ["r²SCAN+rVV10 single point with band energies, 7 runs (56 atoms, 10 k-points): from 12 s (bands at 14 k-points) to 2.1 min (bands at 320 k-points) on 16 vCPUs, summing to 8.8 min.", "BoltzTraP2, band interpolation and Boltzmann transport (56 atoms, 14 bands, 389 irreducible k-points): 7 s on 4 vCPUs (Intel Xeon).", "Together these used 2.3 vCPU-hours."]}}